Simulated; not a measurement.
{"formula": "Sc3RuB7", "space_group": "Cmcm", "property": "Mössbauer parameters", "of": {"nucleus": "99Ru"}, "method": {"name": "r²SCAN", "program": "dft", "known_error": "In our tests its isomer shifts missed 11 measured ones by 0.06 mm/s on average, of a range of 1.9."}, "notes": ["The parameters are for atoms at rest. Velocities are for the γ ray of 89.4 keV. The coupling is eQVzz, for the excited level's tabulated quadrupole moment Q of +231 mb (Stone, IAEA, INDC(NDS)-0833, 2021).", "The isomer shift is against Ru metal, from the density at the nucleus by a straight line that is fitted to the measured shifts of 11 sites. Four of those are complex ions, which we calculated in salts of our own choice. We haven't compared this nucleus's calculated couplings with measured ones."], "values": {"sites": {"Ru": {"isomer_shift_mm_per_s": -0.09, "quadrupole_coupling_mm_per_s": -0.11, "Vzz_1e21_V_per_m2": -1.37, "asymmetry": 0.75, "Vzz_axis": "along a"}}}, "structure": {"cell": {"a": 3.35, "b": 14.869, "c": 8.981}, "sites": [["Sc", "4c", 0, 0.2466, 0.25], ["Sc", "8f", 0, 0.1067, 0.5573], ["Ru", "4c", 0, 0.0513, 0.25], ["B", "4c", 0, 0.4459, 0.25], ["B", "8f", 0, 0.2719, 0.5334], ["B", "8f", 0, 0.3668, 0.6502], ["B", "8f", 0, 0.483, 0.5938]], "relaxed_in": "r²SCAN", "starting_structure": "a calculated one from the Open Quantum Materials Database"}, "ground_state": {"method": "r²SCAN", "program": "dft", "energy_above_hull_meV_per_atom": 23, "magnetic_order": "none"}, "notes_on_the_results": {"notes": ["By Löwdin's projections, Ru's d orbitals hold 7.04 electrons, and dxy + dx²−y² − (dxz + dyz)/2 − dz² is +0.12, with z along the axis of Vzz. These counts move charge from anions to cations, so they compare only between sites with like neighbours, and to about 0.03 electron. A positive imbalance makes Vzz more positive, but uneven p orbitals, which aren't counted, often outweigh it."]}, "run_times": {"this_property": ["r²SCAN single point with electric field gradients, 2 runs (22 atoms): 11 s (450 k-points) and 17 s (900 k-points) on 16 vCPUs (AMD EPYC).", "r²SCAN single point (22 atoms, 450 k-points): 16 s on 16 vCPUs (AMD EPYC).", "Together these used 12 vCPU-minutes."]}}